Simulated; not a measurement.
{"formula": "HfRu", "space_group": "Pm-3m", "property": "electron–phonon coupling and superconductivity", "method": {"name": "Harmonic phonons and their coupling to the electrons by linear response in PBEsol, with spin–orbit coupling, and then the isotropic Eliashberg equations, with an assumed μ* of 0.13, the conventional value (arXiv:cond-mat/9604124), which we take at the phonons' root mean square energy", "program": "dft", "known_error": "In our tests on 11 heavy superconductors it gave 0.4 to 3.4 times the measured transition temperatures, and typically 0.8 times."}, "notes": ["The mesh of phonons stands for a supercell 14 Å wide. The electrons' smearing of 0.4 eV, with which the phonons were calculated, can hide a weak charge-density wave. For the sums over the Fermi surface, the phonons and their coupling were interpolated onto a much denser mesh.", "With an eighth of the points on the mesh for the Fermi surface, λ comes out within 1%. The full mesh's density of states is within 3% of the converged one. The phonons' own mesh wasn't refined. At q = (0.5, 0, 0) and q = (0.5, 0.5, 0) in the reciprocal axes of the cell that is given, where a distortion would double the primitive cell, the phonons are merely interpolated, so an instability there could be missed.", "A transition temperature of zero means that none was found down to 0.1 K.", "It's in PBEsol since we don't run r²SCAN's linear response with spin–orbit coupling."], "caution": "Some of these results are doubtful; see the notes after them.", "structure": {"cell": {"a": 3.231}, "sites": [["Hf", "1a", 0, 0, 0], ["Ru", "1b", 0.5, 0.5, 0.5]], "relaxed_in": "r²SCAN", "starting_structure": "a measured one from the Crystallography Open Database"}, "values": {"electron_phonon_coupling_lambda": 0.12, "lambda_by_the_element_that_moves": {"Hf": 0.05, "Ru": 0.07}, "three_lowest_branches_share_of_lambda_percent": 37, "most_strongly_coupled_share_of_the_zone_that_gives_half_of_lambda_percent": 22, "superconducting_temperature_K": 0.0, "superconducting_temperature_at_other_mu_star_K": {"0.10": 0, "0.16": 0}, "superconducting_temperature_anisotropic_K": 0.0, "sommerfeld_coefficient_with_phonon_enhancement_mJ_per_K2_per_mol_of_formula_units": 1.0, "states_of_both_spins_at_fermi_level_per_eV_per_atom": 0.2, "plasma_energy_eV": 4.3, "root_mean_square_fermi_speed_1e6_m_per_s": 0.77, "coupling_weighted_logarithmic_mean_phonon_energy_meV": 19, "coupling_weighted_root_mean_square_phonon_energy_meV": 21, "lambda_times_mean_square_phonon_energy_meV2": 53, "phonon_energy_below_which_half_of_lambda_lies_meV": 22, "highest_phonon_energy_meV": 27}, "ground_state": {"method": "r²SCAN", "program": "dft", "energy_above_hull_meV_per_atom": 0, "magnetic_order": "none"}, "notes_on_the_results": {"notes": ["The values aren't for the structure given, but for the one to which it relaxes again in PBEsol without spin–orbit coupling, where its volume is 2.1% smaller."]}, "run_times": {"this_property": ["PBEsol single point (2 atoms, 256 k-points): 4 s on 4 vCPUs (AMD EPYC).", "PBEsol relaxation, 2 runs (2 atoms): 6 s (2,916 k-points, 5 steps) and 9 s (6,912 k-points, 3 steps) on 4 vCPUs (Intel Xeon).", "PBEsol+SOC DFPT electron–phonon coupling with its ground state, Boltzmann resistivity and Eliashberg equations (2 atoms, 1,458 k-points, 54-point q-mesh, 35,152-point fine k- and q-mesh): 18 min on 60 vCPUs (Intel Xeon).", "Together these used 18 vCPU-hours."]}}